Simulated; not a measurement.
{"formula": "DyHBr2", "space_group": "R3m", "property": "effective masses", "method": {"name": "r²SCAN+rVV10 without spin–orbit coupling or phonons, as the bare bands' conductivity masses, averaged over each edge's carriers at 300 K", "program": "Our DFT code and BoltzTraP2 26.3.1", "known_error": "We have no test with 4f electrons in the core, and in our tests against HSE06 with spin–orbit coupling, r²SCAN's mean masses were 8% off for the electrons of 12 semiconductors and 13% off for the holes of nine, which were mostly too light."}, "notes": ["A carrier's mass is the harmonic mean over directions.", "The distance to the next band is the least at one k-point, among the states within 0.1 eV of the edge.", "Real 4f levels, which are left out, can lie within the gap, and then take the place of a band edge.", "Coordinates of k are in the reciprocal axes of the conventional cell.", "The remaining notes are on the crystal's structure and ground state.", "Dy is calculated as trivalent, with its 4f electrons held in the core, so their moment and levels are left out. Its PAW file is pslibrary's, regenerated with an added f projector that was set by agreement with VASP.", "The gap in r²SCAN+rVV10 is usually too narrow, but the 4f levels that are left out, above all Pr's and Tb's, can really lie inside a wide gap, and make the real one narrower still."], "values": {"electron_mass_mₑ": 1.1, "electron_masses_by_direction_mₑ": {"in the ab plane": 1.4, "along c": 0.77}, "electron_density_of_states_mass_mₑ": 4.5, "effective_density_of_conduction_states_at_300_K_per_cm3": 2.4e+20, "conduction_bottom_at": "near k = (0.16, 0, 0.02)", "distance_to_the_next_conduction_band_eV": 0.11, "hole_mass_mₑ": 1.3, "hole_masses_by_direction_mₑ": {"in the ab plane": 1.6, "along c": 0.9}, "hole_density_of_states_mass_mₑ": 1.5, "effective_density_of_valence_states_at_300_K_per_cm3": 4.8e+19, "valence_top_at": "zone-boundary point k = (0, 0, 1.5)", "distance_to_the_next_valence_band_eV": 0.95}, "structure": {"cell": {"a": 3.8, "c": 20.988}, "sites": [["Dy", "3a", 0, 0, 0], ["H", "3a", 0, 0, 0.3333], ["Br", "3a", 0, 0, 0.5758], ["Br", "3a", 0, 0, 0.7574]], "relaxed_in": "r²SCAN+rVV10", "starting_structure": "a calculated one from the Alexandria database"}, "ground_state": {"method": "r²SCAN+rVV10", "program": "our DFT code", "energy_above_hull_meV_per_atom": 0, "magnetic_order_without_4f_moments": "none"}, "notes_on_the_results": {"notes": ["The remaining notes are on the crystal's structure and ground state.", "The crystal's relaxation began in space group Cm with 4 atoms in the primitive cell, and ended within 0.03 Å of the higher symmetry of space group R3m."]}, "run_times": {"this_property": ["Our DFT code, r²SCAN+rVV10 single point with band energies, 6 runs (4 atoms, 108 k-points): from 6 s (bands at 1 k-point) to 13 s (bands at 320 k-points) on 4 vCPUs (Intel Xeon), summing to 62 s.", "BoltzTraP2, band interpolation and Boltzmann transport (4 atoms, 4 bands, 677 irreducible k-points): 15 s on 4 vCPUs (AMD EPYC).", "Together these used 5.1 vCPU-minutes."]}}